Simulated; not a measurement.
{"material": "amorphous Ge₂₈Te₄₅S₁₇Se₁₀", "nominal_atomic_percent": {"Ge": 28.0, "S": 17.0, "Se": 10.0, "Te": 45.0}, "how_its_cells_were_made": "A learned potential (a NEP) cooled 6 melts of about 100 atoms (starting temperature 1200 K) at 0.7 K/ps, under 0.3 GPa, and another, PET-MAD, annealed them. VASP, in r²SCAN+rVV10 without spin, then relaxed each glass's atoms and volume at 0 K. The melts were cooled under a load, which was chosen to bring six trial glasses near their measured densities. So fast a quench leaves more disorder than a real glass has, and the composition may really crystallise or unmix.", "cells": 6, "density": {"method": "The volume that VASP's r²SCAN+rVV10 gave after the learned potential's quench.", "known_error": "It was about 4% under the measured density in 32 chalcogenide glasses and films.", "g_per_cm3": 4.69}, "thermal_conductivity": {"method": "Calculated by the harmonic theory of Allen and Feldman, in r²SCAN+rVV10 without spin, by our plane-wave PAW DFT code. That relaxed each cell's atoms again at its volume, to 0.003 eV/Å, and found its force constants by perturbation theory, at 300 eV and Γ. They were interpolated to 4×4×4 wavevectors, with the long-ranged forces of the Born charges. Those forces are left out in cells 2 and 6, where the filled and empty levels at that k-point, which may be a defect's, lie within 0.5 eV, and the levels there are smeared by 0.05 eV. A mode's diffusivity sums its couplings to the others by the heat flux, and we gave that sum's delta function a Gaussian's standard deviation of 0.37 to 0.38 meV, which is four spacings of the lower half of the modes. The modes have Bose–Einstein statistics, and the structure is frozen at every temperature. Anharmonicity, the long free paths of sound waves, any electrons' heat and a film's interfaces are left out.", "known_error": "It usually reads low, and it failed its check on changes. For about 35 chalcogenide glasses and films at room temperature, it gave a median of about 0.75 of the measured value, and 0.6 to 1.15 for eight in ten. Most bulk selenides read about 0.7, as did Ge₂Sb₂Te₅, the best-measured film, while one laboratory's films and two Te-rich glasses mostly read high. It followed the changes among bulk Ge–Ga–Se glasses, but among like tellurides it did worse than assuming none. Other temperatures are unchecked, and many such glasses soften or crystallise below 600 K.", "numerical_tests": "In tests on about ten chalcogenide cells, another k-point moved the value at 300 K by up to 4%, and the recommended 500 eV by about 1% at most. Leaving out the Born charges' forces lowered it by 2 to 6%. VASP's force constants, with our own sum, gave 7% more in one cell. Twice the atoms moved GeSe₂'s by −1 ± 3%.", "cautions": ["Some of these results are doubtful; see the notes after them."], "at_300_k_w_per_m_k": 0.128, "its_standard_error_over_the_cells": 0.002, "by_cell_at_300_k_w_per_m_k": {"1": 0.129, "2": 0.126, "3": 0.124, "4": 0.124, "5": 0.135, "6": 0.129}, "thermal_diffusivity_at_300_k_mm2_per_s": 0.105, "by_temperature_w_per_m_k": {"100 K": 0.118, "150 K": 0.124, "200 K": 0.126, "250 K": 0.127, "300 K": 0.128, "400 K": 0.128, "500 K": 0.129, "600 K": 0.129}, "notes_on_the_results": {"cautions": ["In cell 5, some interpolated modes away from Γ are imaginary, and are left out."]}}, "minimum_thermal_conductivity": {"method": "Cahill and Pohl's formula, for comparison, with the speeds of sound from Voigt's averages of VASP's r²SCAN+rVV10 elastic constants. For those a learned potential proposed how the ions follow a strain.", "known_error": "It reads high. For about 35 chalcogenides, the value at 300 K was a median 1.3 times the measured one, and 1.1 to 2.1 for eight in ten. Such cells' Young's moduli average about 14% under the measured ones, so the speeds are probably a little low.", "longitudinal_and_transverse_speeds_km_per_s": [2.32, 1.3], "at_300_k_w_per_m_k": 0.27, "at_high_temperature_w_per_m_k": 0.27}, "thermodynamics": {"method": "Our harmonic sums over the same r²SCAN+rVV10 modes of our DFT code, at constant volume.", "known_error": "They weren't checked against measurements. They leave out anharmonicity, expansion, the glass transition and the configurational entropy.", "heat_capacity_j_per_g_k": {"100 K": 0.192, "150 K": 0.226, "200 K": 0.243, "250 K": 0.253, "300 K": 0.259, "400 K": 0.265, "500 K": 0.268, "600 K": 0.27}, "vibrational_entropy_at_300_k_j_per_k_and_mole_of_atoms": 42.1, "zero_point_energy_mev_per_atom": 26.7}, "vibrations": {"method": "Our sums over the same harmonic r²SCAN+rVV10 modes and Allen–Feldman diffusivities of our DFT code, with the cells pooled. A participation ratio is 1 where all atoms share a mode's energy equally.", "known_error": "They weren't checked against measurements. In four cells of various glasses, VASP's wavenumbers agreed within about 5 cm⁻¹ (root mean square). So small a cell describes the lowest band poorly, and overstates a localised mode's participation ratio.", "columns": ["per cent of the modes", "their mean diffusivity in mm²/s", "per cent of the conductivity at 300 K", "their mean participation ratio at Γ", "per cent of the infrared intensity at Γ, by the Born charges of cells 1, 3, 4 and 5"], "by_wavenumber_per_cm": {"0 to 50": [17.9, 0.281, 50.4, 0.37, 2.7], "50 to 100": [27.4, 0.133, 36.5, 0.39, 9.5], "100 to 150": [15.7, 0.05, 7.6, 0.22, 10.6], "150 to 200": [12.8, 0.023, 2.8, 0.13, 10.6], "200 to 250": [10.2, 0.015, 1.4, 0.08, 14.7], "250 to 300": [5.4, 0.008, 0.4, 0.06, 9.3], "300 to 350": [3.9, 0.008, 0.3, 0.04, 16.0], "350 to 400": [6.3, 0.011, 0.6, 0.06, 24.8], "400 to 450": [0.6, 0.003, 0.0, 0.03, 1.7]}}, "dielectric_response": {"method": "Perturbation theory in r²SCAN+rVV10 by our DFT code, on one shifted k-point, with the ions' part from the harmonic modes at Γ. One soft mode can dominate that part in a cell, so these are medians over cells 1, 3, 4 and 5.", "known_error": "These weren't checked against measurements, and defect levels in a quenched cell's gap can inflate them. In 99 chalcogenide cells the electronic constant was a median 6% above that of a method in VASP, and the static one 9%. In cells 1, 3, 4 and 5, the program warned that the k-points may be too few for this response.", "electronic_dielectric_constant": 10.9, "static_dielectric_constant": 18.8, "mean_born_charges_e": {"Ge": 2.33, "S": -1.9, "Se": -1.57, "Te": -0.4}}, "run_times": ["r²SCAN+rVV10 relaxation, perturbation theory with a field and Allen–Feldman sums in our DFT code, 4 runs (100 atoms): 740 to 1,194 s each on 16 vCPUs (AMD EPYC).", "r²SCAN+rVV10 relaxation, perturbation theory and Allen–Feldman sums in our DFT code, 2 runs (100 atoms): 1,022 to 1,029 s each on 16 vCPUs (AMD EPYC)."]}